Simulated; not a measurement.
{"formula": "Ba3Te2O9", "space_group": "P6_3/mmc", "property": "relaxed structure and formation energy", "method": {"name": "r²SCAN", "program": "dft", "known_error": "On oxides and halides in our tests, it missed measured formation enthalpies by 0.07 eV per atom and volumes by 1% on average. Its competing phases and elements may have used one too. Put on one zero, their energies agreed within 0.13 meV per atom in nine of ten, but about one magnetic run in fifty ended in another state."}, "notes": ["A learned potential took the relaxation's first steps, and DFT finished it. No distortion of lower symmetry was looked for, except any that an order of spins or orbitals brings, so the crystal may be unstable against one.", "The values with spin–orbit coupling rest on a further run, with no atom moved. All the others leave it out.", "The hull is built from a list of measured and predicted phases of these elements, in the same method. Most of those were relaxed by a learned potential and then loosely by DFT, which in a few left the potential's cell as it was.", "A label such as Ba1 counts that element's sites, in the structure's order.", "The formation energy is relative to bcc Ba, trigonal Te and O₂ molecules.", "Our list of phases has no other structure of this formula, so none was compared.", "The gap in r²SCAN is typically 20 to 30% too narrow, by our tests."], "structure": {"cell": {"a": 5.88, "c": 14.359}, "sites": [["Ba", "2c", "1/3", "2/3", 0.25], ["Ba", "4f", "1/3", "2/3", 0.5608], ["Te", "4e", 0, 0, 0.1495], ["O", "6h", 0.8572, 0.7144, 0.25], ["O", "12k", 0.1634, 0.3268, 0.0911]], "relaxed_in": "r²SCAN", "before_relaxation": {"source": "a measured one from the Crystallography Open Database", "space_group": "P6_3/mmc", "cell": {"a": 5.86, "c": 14.304}, "sites": [["Ba", "2c", "1/3", "2/3", 0.25], ["Ba", "4f", "1/3", "2/3", 0.563], ["Te", "4e", 0, 0, 0.1493], ["O", "6h", 0.8574, 0.7148, 0.25], ["O", "12k", 0.1639, 0.3278, 0.0906]]}}, "values": {"formation_energy_eV_per_atom": -2.157, "energy_above_hull_meV_per_atom": 0, "cohesive_energy_eV_per_atom": 4.74, "band_gap_eV": 3.4, "gap_is_direct": true, "least_direct_gap_eV": 3.4, "density_g_per_cm3": 6.27, "volume_Å3_per_atom": 15.35, "magnetic_order": "none", "formation_energy_with_spin_orbit_eV_per_atom": -2.147, "band_gap_with_spin_orbit_eV": 3.41, "least_direct_gap_with_spin_orbit_eV": 3.41, "dimensions_of_bonding": 3, "is_polar": false, "nearest_neighbours_Å": {"Te–O": 1.86, "Ba–O": 2.78}, "neighbours": {"Ba1": "12 O (6 at 2.86 and 6 at 2.95 Å) [BaO₁₂ anticuboctahedron]", "Ba2": "12 O (3 at 2.78, 6 at 2.97 and 3 at 3.34 Å) [BaO₁₂ anticuboctahedron]", "Te": "6 O (3 at 1.86 and 3 at 2.05 Å) [TeO₆ octahedron, angles 76 to 101°]", "O1": "2 Te at 2.05 Å (90° apart) and 4 Ba (2 at 2.95 and 2 at 3.34 Å)", "O2": "1 Te at 1.86 Å and 4 Ba (1 at 2.78, 1 at 2.86 and 2 at 2.97 Å)"}, "shortest_distances_of_other_pairs_Å": {"Ba–Te": 3.63, "Ba–Ba": 3.82}, "lowest_mixture_of_other_formulas": [{"formula": "BaTeO4", "space_group": "Pbcn", "share_of_atoms": 0.643, "formation_energy_eV_per_atom": -1.948, "structure_is_from": "the Materials Project"}, {"formula": "Ba3TeO6", "space_group": "P-1", "share_of_atoms": 0.357, "formation_energy_eV_per_atom": -2.497, "structure_is_by_analogy": true}], "energy_above_that_mixture_meV_per_atom": -13}, "measured": ["Measured at an unlisted temperature: a = 5.860 Å and c = 14.304 Å (Jacobson et al., Materials Research Bulletin 16, 359, 1981; COD 1524605). The relaxed volume is 1.1% larger. In the measured cell, the relaxed fractional coordinates put every atom within 0.04 Å of its measured place.", "Measured: volume 15.19 Å³/atom (diffraction)."], "notes_on_the_results": {"notes": ["Through its 12 O, Ba1 shares faces with 8 Ba and 6 Te, and corners with 6 Ba. Through its 12 O, Ba2 shares faces with 8 Ba and 3 Te, and corners with 6 Ba and 6 Te. Through its 6 O, Te shares faces with 6 Ba and 1 Te, and corners with 6 Ba.", "The relaxed crystal is itself among the listed phases, one from the Materials Project, and the Materials Project or the COD lists a sample in its space group.", "No moments survive from a start with parallel spins.", "The band gap is direct, at Γ."]}, "run_times": {"relaxation_and_ground_state": ["The learned potential PET-MAD, first guess at the structure, which DFT may not use (28 atoms): 11 s on 4 vCPUs (Intel Xeon).", "r²SCAN single point, 3 runs (28 atoms): from 10 s (32 k-points) to 21 s (32 k-points, spin-polarised) on 4 vCPUs (AMD EPYC), summing to 51 s.", "r²SCAN relaxation (28 atoms, 32 k-points, 9 steps): 9 s on 16 vCPUs (AMD EPYC).", "r²SCAN single point with band energies (28 atoms, 32 k-points, bands at 40 k-points): 14 s on 16 vCPUs (AMD EPYC).", "r²SCAN single point with band energies (28 atoms, 32 k-points, bands at 3 k-points): 11 s on 4 vCPUs (AMD EPYC).", "r²SCAN+SOC single point with band energies (28 atoms, 32 k-points, bands at 7 k-points): 19 s on 16 vCPUs (AMD EPYC).", "Together these used 16 vCPU-minutes."]}}